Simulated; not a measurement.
{"formula": "Ba2Nb2O7", "space_group": "C2/m", "property": "Seebeck coefficient against doping and temperature", "of": {"carriers": "holes"}, "method": {"name": "Boltzmann equation at a constant relaxation time, on r²SCAN's bands with spin–orbit coupling", "program": "The DFT code and BoltzTraP2 26.3.1", "known_error": "In our only tests with gaps over 1 eV in r²SCAN, on three oxides and TiCoSb, whose gaps reach 2.2 eV, it fell short of all 14 measured coefficients, typically by a third."}, "notes": ["BoltzTraP2 interpolated the bands from 161 k-points that symmetry leaves distinct, and misses further points near the edges by about 1 meV.", "Each mass is that of one parabolic band with as many holes and the same conductivity or Seebeck coefficient.", "The values without an axis are for grains of all orientations side by side. In so low a symmetry the axes are the conductivity's principal ones, which are found anew at each doping and temperature.", "While one sign of carrier conducts, the coefficient depends on how the relaxation time changes with energy, and not on its length. The second set of values has scattering in proportion to the density of states, which in doped crystals missed measurements by more, nearly always falling short, and sometimes had the wrong sign.", "Doping only moves the Fermi level in the static crystal's bands, which is crude at 10²¹ per cm³. Phonon drag and polarons are left out, and whether the crystal can be so doped or so heated isn't calculated.", "The remaining notes are on the crystal's structure and ground state.", "In a wide-gap oxide of Ti, V, Nb, Ta, Mo or W, the gap in r²SCAN is typically 0 to 15% below the measured edge of absorption, by our tests."], "caution": "Some of these results are doubtful; see the notes after them.", "structure": {"cell": {"a": 8, "b": 10.5, "c": 5.454, "beta": 101.44}, "sites": [["Ba", "4g", 0, 0.3024, 0], ["Nb", "4i", 0.2239, 0, 0.4161], ["O", "2c", 0, 0, 0.5], ["O", "4i", 0.3845, 0, 0.7057], ["O", "8j", 0.2411, 0.1432, 0.2315]], "relaxed_in": "r²SCAN", "starting_structure": "a calculated one from the Alexandria database"}, "values": {"net_doping_per_cm3": [1e+18, 1e+19, 1e+20, 1e+21], "seebeck_coefficient_microvolt_per_K": {"300 K": [689, 491, 295, 114], "600 K": [771, 572, 375, 182], "900 K": [822, 624, 426, 230]}, "seebeck_coefficient_with_scattering_by_density_of_states_microvolt_per_K": {"300 K": [638, 440, 244, 62], "600 K": [718, 520, 322, 127], "900 K": [770, 572, 374, 177]}, "seebeck_coefficient_by_axis_microvolt_per_K": {"best conducting": {"300 K": [689, 491, 294, 112], "600 K": [765, 566, 368, 174], "900 K": [811, 613, 415, 218]}, "second": {"300 K": [689, 491, 294, 110], "600 K": [767, 569, 371, 178], "900 K": [818, 620, 422, 226]}, "third": {"300 K": [692, 494, 300, 132], "600 K": [800, 602, 405, 217], "900 K": [859, 661, 463, 269]}}, "conductivity_over_relaxation_time_1e18_per_ohm_m_s": {"300 K": [0.0076, 0.076, 0.75, 6.4], "600 K": [0.0045, 0.045, 0.44, 3.8], "900 K": [0.0028, 0.028, 0.27, 2.5]}, "conductivity_over_relaxation_time_by_axis_1e18_per_ohm_m_s": {"best conducting": {"300 K": [0.011, 0.11, 1.1, 9.0], "600 K": [0.0063, 0.063, 0.62, 5.3], "900 K": [0.0037, 0.037, 0.37, 3.3]}, "second": {"300 K": [0.0091, 0.091, 0.9, 7.6], "600 K": [0.0053, 0.053, 0.52, 4.5], "900 K": [0.0032, 0.032, 0.32, 2.9]}, "third": {"300 K": [0.0029, 0.029, 0.28, 2.4], "600 K": [0.0019, 0.019, 0.19, 1.7], "900 K": [0.0014, 0.014, 0.14, 1.3]}}, "fermi_level_below_the_valence_band_top_eV": {"300 K": [-0.15, -0.09, -0.03, 0.06], "600 K": [-0.36, -0.24, -0.12, 0.01], "900 K": [-0.61, -0.43, -0.25, -0.06]}, "conductivity_mass_in_electron_masses": {"300 K": [3.7, 3.7, 3.8, 4.4], "600 K": [6.2, 6.2, 6.3, 7.3], "900 K": [10, 10, 10, 11]}, "seebeck_mass_in_electron_masses": {"300 K": [4.6, 4.6, 4.5, 4.2], "600 K": [4.3, 4.3, 4.3, 4.1], "900 K": [4.2, 4.2, 4.2, 4.1]}, "highest_power_factor_over_relaxation_time_1e10_W_per_m_K2_s": {"300 K": 9.4, "600 K": 13, "900 K": 13}, "doping_at_that_power_factor_per_cm3": {"300 K": 5e+20, "600 K": 9e+20, "900 K": 1e+21}, "seebeck_coefficient_at_that_power_factor_microvolt_per_K": {"300 K": 167, "600 K": 188, "900 K": 230}, "gap_of_these_bands_eV": 4.81}, "ground_state": {"method": "r²SCAN", "program": "dft", "energy_above_hull_meV_per_atom": 105, "magnetic_order": "none"}, "notes_on_the_results": {"notes": ["The bands have a gap of 4.81 eV, against a gap of 4.81 eV without spin–orbit coupling.", "Within 0.3 eV of their top, the valence bands have maxima at a point near k = (0, 0.4, 0) (2 valleys), at the zone-boundary point k = (0, 0, 0.5) (one valley, 0.08 eV lower), at the zone-boundary point k = (0, 1, 0.5) (one valley, 0.12 eV lower), at a point near k = (0, 0, 0.25) (2 valleys, 0.14 eV lower) and further off at other points. Here k is in the reciprocal axes of the conventional cell. Valleys with a barrier of under 15 meV between them count as one.", "The highest power factor is sought among the dopings of 10¹⁷ to 10²¹ per cm³ that give the coefficient the carriers' own sign, and leave the Fermi level within 0.5 eV of the gap. At 900 K it is still rising at one of those limits.", "The remaining notes are on the crystal's structure and ground state.", "Another structure of this formula, one built by analogy with a form of Sr₂Nb₂O₇, in space group Cmc2_1, lies 95 meV per atom below the crystal."]}, "run_times": {"this_property": ["r²SCAN+SOC single point with band energies, 3 runs (11 atoms, 48 k-points): from 6 s (bands at 5 k-points) to 22 s (bands at 129 k-points) on 16 vCPUs (AMD EPYC), summing to 48 s.", "BoltzTraP2, band interpolation and Boltzmann transport (11 atoms, 14 bands, 161 irreducible k-points): 6 s on 4 vCPUs (Intel Xeon).", "BoltzTraP2, band interpolation and search for valleys (11 atoms, 14 bands, 161 irreducible k-points): 3 s on 4 vCPUs (Intel Xeon).", "Together these used 13 vCPU-minutes."]}}